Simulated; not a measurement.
{"formula": "Cs2(SH)Cl", "space_group": "P4/nmm", "property": "electric field gradients and quadrupole couplings", "method": {"name": "r²SCAN+rVV10", "program": "dft", "known_error": "In our tests on 74 crystals, 83 quadrupole couplings of various elements lay typically 10% from the measured ones, and within 25% four times in five, though small ones can be far off."}, "notes": ["The gradients are for atoms at rest. Vzz is the tensor's principal value of largest size. A coupling is the size of eQVzz/h, for the isotope's tabulated quadrupole moment Q (Stone, IAEA, INDC(NDS)-0833, 2021). A site's number counts its element's sites in the structure's order.", "Our tests had no ²H.", "The remaining notes are on the crystal's structure and ground state.", "The gap in r²SCAN+rVV10 is typically 20 to 30% too narrow, by our tests."], "caution": "The crystal's structure or ground state is in some doubt; see the notes after the results.", "structure": {"origin_choice": 2, "cell": {"a": 6.068, "c": 7.879}, "sites": [["Cs", "2a", 0.75, 0.25, 0], ["Cs", "2b", 0.75, 0.25, 0.5], ["H", "2c", 0.25, 0.25, 0.0822], ["S", "2c", 0.25, 0.25, 0.2533], ["Cl", "2c", 0.25, 0.25, 0.7531]], "relaxed_in": "r²SCAN+rVV10", "starting_structure": "a calculated one from the Alexandria database"}, "values": {"sites": {"Cs1": {"Vzz_1e21_V_per_m2": 1.4, "asymmetry": 0.0, "isotope": "133Cs", "quadrupole_coupling_size_MHz": 0.116, "highest_NQR_line_MHz": 0.025}, "Cs2": {"Vzz_1e21_V_per_m2": 1.92, "asymmetry": 0.0, "isotope": "133Cs", "quadrupole_coupling_size_MHz": 0.159, "highest_NQR_line_MHz": 0.034}, "H": {"Vzz_1e21_V_per_m2": 2.14, "asymmetry": 0.0, "isotope": "2H", "quadrupole_coupling_size_MHz": 0.148, "highest_NQR_line_MHz": 0.111}, "S": {"Vzz_1e21_V_per_m2": 18.9, "asymmetry": 0.0, "isotope": "33S", "quadrupole_coupling_size_MHz": 31.8, "highest_NQR_line_MHz": 15.9}, "Cl": {"Vzz_1e21_V_per_m2": 0.82, "asymmetry": 0.0, "Vzz_axis": "along c (towards a neighbouring H)", "isotope": "35Cl", "quadrupole_coupling_size_MHz": 1.63, "highest_NQR_line_MHz": 0.814}}}, "ground_state": {"method": "r²SCAN+rVV10", "program": "dft", "energy_above_hull_meV_per_atom": 13, "magnetic_order": "none"}, "notes_on_the_results": {"notes": ["By Löwdin's projections, Cl's p orbital along the axis of Vzz holds 1.82 electrons, and the two across it 1.83 each on average. These counts move charge from anions to cations, so they compare only between sites with like neighbours, and to about 0.03 electron. In our tests an imbalance of under 0.2 electron followed the gradient poorly.", "The remaining notes are on the crystal's structure and ground state.", "The crystal's relaxation moved far from the starting structure.", "The crystal's relaxation began in space group P2_1/m with 10 atoms in the primitive cell, and ended within 0.03 Å of the higher symmetry of space group P4/nmm."]}, "run_times": {"this_property": ["r²SCAN+rVV10 single point with electric field gradients (10 atoms, 120 k-points): 23 s on 4 vCPUs (Intel Xeon).", "r²SCAN+rVV10 single point (10 atoms, 120 k-points): 32 s on 4 vCPUs (Intel Xeon).", "Together these used 3.7 vCPU-minutes."]}}